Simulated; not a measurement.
{"step": "W((CH3)3CN)2(N(CH3)2)2* → W((CH3)3CN)2(CH3NCH2)(N(CH3)2)* + H*", "face": "W(110)", "about": "Part of a network of reactions for the thermal atomic layer deposition of W on itself. The slab was cut from the crystal at rev-vdW-DF2's lattice (a = 3.172 Å), and is 6.7 Å thick, with its lowest 50% of atoms held. In rev-vdW-DF2's tests of this slab with Cl, CO and an adatom, a finer k-mesh than the energies' moved an energy of adsorption by up to 0.04 eV (2.1%), a wider cell (where the site was the same) by 0.010 eV (0.5%), and more held layers by 0.02 eV (0.8%), where the percentages are of those energies' mean size.", "method": "Plane-wave PAW DFT in our DFT code. rev-vdW-DF2 made the structures and vibrations, from starts that learned potentials proposed, and r²SCAN+rVV10, optB88-vdW and RPBE are single points on those structures. optB88-vdW is close kin to rev-vdW-DF2, so their agreement shows little, and RPBE has no dispersion, so it binds large fragments too weakly. A star marks what is adsorbed. Each fragment is alone in its cell on a clean face, where a film that grows is crowded and rough. Energies are electronic, with no zero-point energy unless they say so. The slab is W100, with its lowest 50 atoms held, in a cell of 1.78 nm² by 25 Å, with a dipole correction. Its k-mesh is 2×2 shifted for structures and 3×3 shifted for energies, which are extrapolated from a Gaussian smearing of 0.2 eV. Each energy had a search for lower electronic states. rev-vdW-DF2's also tested for a magnet, and the other methods have spin only where it found one. Wavenumbers are with the slab held still, so by the reduced mass the stretch of a bond to one of its atoms is too low, by up to about half where that atom is much the lighter. Reactants and products are each at their lowest found, and apart, from runs that aren't among those timed here. For a metal complex that any cycle doses, a whole silane, H2, O2, O3 and N2O, that is only among the forms in which it lands from the gas. Free molecules and solids were relaxed in rev-vdW-DF2 too, in cells and meshes of their own, and each method has one cutoff for them and the slab. Atoms count as bonded within 1.22 times the sum of their covalent radii plus 0.1 Å, and hollows of different stacking aren't told apart.", "search": "The learned potential PET-MAD began 18 scans and 40 guesses with the bonds half made, and refined the lowest, which it also tried at 24 other places. Another learned potential climbed from 32 copies of the lowest tops. DFT tried 1 of the lowest paths, and a lower one may exist. Moves between sites and conformers are taken to be faster than the step. One calculator jumped between all these structures, which is the likely cause of any warning on its trajectory's energy.", "known_errors": ["Against 15 barriers of small molecules on Ru, Rh, Ir and NiAl, derived from measurements (three are those of functionals that match molecular beams, one of them RPBE), the mean absolute error was 0.41 eV (46% of the mean size) in rev-vdW-DF2, 0.50 (55%) in r²SCAN+rVV10, 0.35 (39%) in optB88-vdW and 0.16 (18%) in RPBE. On average rev-vdW-DF2 put the 7 from the gas 0.56 eV (77%) too low, the 5 splittings on the surface 0.29 eV (31%) too low and the 3 recombinations 0.28 eV (22%) too high. In rev-vdW-DF2, 29 differences between them of over 0.2 eV (0.87 on average) were 58% off, and 86% had the right sign. So rev-vdW-DF2 missed our pass mark (0.2 eV and 25%, with differences under 50% off and 85% right in sign). RPBE met it. Trends between faces are barely tested. No measured case had a halogen, a precursor or a large ligand, or was on Mo or a silicide.", "In all 26 whole reactions that were checked against tabulated enthalpies (of metal halides, carbonyls and RuO₄), all four methods put the way from the gaseous precursor to the film too far uphill, by a mean 1.6 to 1.9 eV a molecule (47% to 57% of the mean size). Their spread doesn't show this error, and how it's shared among the steps is unknown.", "A random 162 steps were searched again on PET-MAD alone, about three times as hard and from another seed. In rev-vdW-DF2 its top was over 0.1 eV lower (about 14% of a typical barrier) in 24, and that much higher in 11. Only 10 of the lower ones were converged saddles that lead to the products, and those were at most 0.5 eV lower.", "As a test of the program alone, VASP made r²SCAN+rVV10 single points on the same structures for 1099 steps of smaller fragments without spin. Its barriers differed from our DFT code's by a mean 0.004 eV (0.6% of their mean size), and by at most 0.03."], "outcome": "The top is a saddle that was converged on DFT's forces, with a negative curvature along its mode. DFT relaxations from its two sides gave the structures before and after it. Those could stop at 0.05 eV/Å, so either may be a shelf and no true minimum.", "top_above_the_reactants_eV": {"rev-vdW-DF2": 0.54, "r²SCAN+rVV10": 0.51, "optB88-vdW": 0.7, "RPBE": 0.88, "range": "0.37 eV, 56% of their mean size (0.19 eV without RPBE)"}, "top_above_the_free_molecule_eV": {"rev-vdW-DF2": -4.04, "r²SCAN+rVV10": -4.68, "optB88-vdW": -3.91, "RPBE": 0.26, "range": "4.94 eV, 153% of their mean size (0.77 eV without RPBE)", "signs": "differ, but only by RPBE's"}, "reaction_energy_eV": {"rev-vdW-DF2": -1.07, "r²SCAN+rVV10": -1.29, "optB88-vdW": -0.92, "RPBE": -1.03, "range": "0.37 eV, 34% of their mean size (0.37 eV without RPBE)", "signs": "agree"}, "rates": {"about": "By transition-state theory, at kT/h over the highest in free energy of the top and the two sides, with no tunnelling, diffusion or count of equivalent paths. Where two fragments meet, a constant is per site, and is to be multiplied by both coverages. The adsorbate's atoms vibrate harmonically on a rigid slab, with imaginary modes and those under 50 cm⁻¹ raised to that, which understates the entropy of what is loosely bound.", "°C": [200, 300, 400], "forward": {"rev-vdW-DF2_zero_point_change_to_the_top_eV": -0.13, "rev-vdW-DF2_prefactor_over_the_top_at_300_°C_per_s": "4.5e+12", "log10_rate_constant_per_s": {"rev-vdW-DF2": [8.3, 9.1, 9.7], "r²SCAN+rVV10": [8.6, 9.3, 9.9], "optB88-vdW": [6.6, 7.7, 8.5], "RPBE": [4.7, 6.1, 7.1], "range": [3.9, 3.2, 2.8], "range_without_RPBE": [2.0, 1.6, 1.4]}}, "backward": {"rev-vdW-DF2_zero_point_change_to_the_top_eV": 0.04, "rev-vdW-DF2_prefactor_over_the_top_at_300_°C_per_s": "5.7e+12", "log10_rate_constant_per_s": {"rev-vdW-DF2": [-4.9, -1.8, 0.4], "r²SCAN+rVV10": [-7.0, -3.5, -1.1], "optB88-vdW": [-5.0, -1.9, 0.3], "RPBE": [-8.1, -4.4, -1.9], "range": [3.2, 2.6, 2.3], "range_without_RPBE": [2.1, 1.7, 1.5]}}, "from_the_gas": {"about": "Of an ideal gas that is trapped at every collision, and then either leaves or takes this step, on 15 sites a nm².", "collisions_per_site_and_s_at_10_Pa": [4000.0, 3600.0, 3300.0], "log10_chance_per_collision": {"rev-vdW-DF2": [0.0, 0.0, 0.0], "r²SCAN+rVV10": [0.0, 0.0, 0.0], "optB88-vdW": [0.0, 0.0, 0.0], "RPBE": [-12.2, -11.9, -11.7], "range": [12.2, 11.9, 11.7], "range_without_RPBE": [0.0, 0.0, 0.0]}}}, "in_rev-vdW-DF2": {"apart": {"W((CH3)3CN)2(N(CH3)2)2*": "W to 4 W; N to 1 W (×3)", "W((CH3)3CN)2(CH3NCH2)(N(CH3)2)*": "W to 4 W; C to 3 W; N to 1 W (×3)", "H*": "H to 3 W"}, "along_the_path": {"before": {"eV_against_the_top_on_the_structures_mesh": -0.39, "parting_C35–H36_Å": 1.11, "bonded": "W to 4 W; N to 1 W (×4)"}, "top": {"eV_against_the_top_on_the_structures_mesh": 0.0, "parting_C35–H36_Å": 1.54, "bonded": "W to 4 W; N to 1 W (×4); C to 1 W; H to 2 W"}, "after": {"eV_against_the_top_on_the_structures_mesh": -0.76, "parting_C35–H36_Å": 2.48, "bonded": "W to 4 W; N to 1 W (×4); C to 2 W; H to 3 W"}}, "at_the_top": {"bonds_to_the_slab_Å": {"W1–W(s)": [2.67, 2.68, 2.85, 2.86], "N15–W(s)": [2.0], "N29–W(s)": [2.01], "N34–W(s)": [2.25], "C35–W(s)": [2.45], "H36–W(s)": [1.85, 2.08], "N43–W(s)": [2.23]}, "own_bonds_Å": {"C2–C6": 1.54, "C6–C7": 1.54, "C6–C11": 1.54, "W1–N15": 2.07, "C6–N15": 1.5, "C16–C20": 1.54, "C20–C21": 1.54, "C20–C25": 1.54, "W1–N29": 2.05, "C20–N29": 1.49, "W1–N34": 2.17, "C30–N34": 1.47, "N34–C35": 1.43, "W1–N43": 2.16, "C39–N43": 1.47, "N43–C44": 1.47}, "bader_charge_e": -1.76, "bader_charges_e": {"W1": 1.33, "C2": 0.01, "C6": 0.34, "C7": 0.01, "C11": 0.02, "N15": -1.17, "C16": 0.02, "C20": 0.35, "C21": 0.01, "C25": 0.02, "N29": -1.18, "C30": 0.29, "N34": -1.14, "C35": 0.13, "C39": 0.28, "N43": -1.12, "C44": 0.28}, "work_function_eV": {"clean": 5.04, "with_it": 3.65}, "d_band_centre_of_the_bonded_atoms_when_clean_eV": 0.01, "largest_move_of_a_slab_atom_Å": 0.34, "wavenumbers_cm-1": "910i 44 60 69 81 87 93 107 115 127 133 175 177 184 188 201 205 206 219 233 239 241 254 260 269 274 278 285 288 297 304 321 339 343 347 365 365 405 409 429 463 494 501 522 529 529 542 547 564 675 760 766 772 880 881 883 886 901 902 904 929 934 947 971 986 989 1002 1002 1003 1060 1078 1089 1110 1113 1132 1135 1147 1169 1170 1172 1187 1189 1199 1316 1316 1325 1327 1352 1355 1359 1367 1384 1387 1389 1391 1394 1400 1403 1405 1409 1417 1422 1430 1434 1437 1438 1444 1453 1459 1470 1477 1584 2833 2838 2841 2847 2850 2854 2864 2890 2893 2894 2909 2911 2921 2933 2940 2971 2976 2978 2981 2987 2989 2995 2996 3002 3036 3062 3066 3072 3105", "structure_Å": "W1 0.00 0.00 2.13; C2 -1.73 1.11 4.75; H3 -1.78 0.01 4.73; H4 -0.67 1.42 4.80; H5 -2.22 1.45 5.68; C6 -2.41 1.71 3.51; C7 -3.90 1.30 3.51; H8 -4.07 0.23 3.69; H9 -4.43 1.86 4.30; H10 -4.38 1.58 2.55; C11 -2.42 3.25 3.59; H12 -1.43 3.69 3.78; H13 -3.09 3.57 4.40; H14 -2.82 3.68 2.65; N15 -1.67 1.21 2.30; C16 2.40 -3.30 3.52; H17 3.04 -3.65 4.34; H18 2.85 -3.67 2.58; H19 1.42 -3.76 3.64; C20 2.37 -1.75 3.52; C21 1.67 -1.26 4.79; H22 0.62 -1.60 4.82; H23 1.67 -0.15 4.83; H24 2.17 -1.63 5.69; C25 3.85 -1.33 3.54; H26 4.35 -1.61 2.59; H27 4.38 -1.87 4.34; H28 4.00 -0.26 3.72; N29 1.64 -1.21 2.33; C30 -0.95 -2.98 2.82; H31 -1.65 -3.78 2.53; H32 0.06 -3.25 2.48; H33 -0.95 -2.92 3.93; N34 -1.35 -1.70 2.22; C35 -2.77 -1.57 2.31; H36 -3.39 -2.61 1.36; H37 -3.22 -2.15 3.13; H38 -3.09 -0.53 2.36; C39 2.64 1.66 2.75; H40 2.67 1.53 3.85; H41 3.20 2.58 2.51; H42 3.16 0.79 2.30; N43 1.27 1.75 2.25; C44 0.76 3.03 2.75; H45 0.63 3.01 3.85; H46 1.46 3.85 2.51; H47 -0.23 3.25 2.30; W(s) -0.94 -1.36 0.03; W(s) -1.77 1.30 0.31; W(s) 1.80 -1.28 0.33; W(s) 0.99 1.38 0.06; W(s) -3.70 -1.34 0.06; W(s) -2.75 -3.97 -0.08"}}, "notes": ["Whatever has over nine atoms other than H is in a wider cell than the rest. Each energy is taken against its own cell's clean slab."], "run_times": ["a search for a fragment's poses with the learned potential PET-MAD (147 atoms): 3,615 s on 16 vCPUs (Intel Xeon).", "a search for a step's saddles with the learned potential PET-MAD (147 atoms): 1,320 s on 16 vCPUs (Intel Xeon).", "rev-vdW-DF2 search for a saddle and its ends in our DFT code, with the learned potential PET-MAD choosing the steps (147 atoms): 1,923 s on 16 vCPUs (AMD EPYC).", "rev-vdW-DF2 relaxation of a slab in our DFT code (100 atoms): 89 s on 16 vCPUs (AMD EPYC).", "rev-vdW-DF2 single point on a slab in our DFT code, with a search for lower electronic states, 3 runs (100 to 147 atoms): 66 to 1,211 s each on 16 vCPUs (AMD EPYC, Intel Xeon).", "r²SCAN+rVV10 single point on a slab in our DFT code, with a search for lower electronic states, 2 runs (100 to 147 atoms): 385 to 615 s each on 16 vCPUs (AMD EPYC, Intel Xeon).", "optB88-vdW single point on a slab in our DFT code, with a search for lower electronic states, 2 runs (100 to 147 atoms): 130 to 167 s each on 16 vCPUs (AMD EPYC).", "RPBE single point on a slab in our DFT code, with a search for lower electronic states, 2 runs (100 to 147 atoms): 151 to 159 s each on 16 vCPUs (AMD EPYC, Intel Xeon).", "searches for saddles and their ends with a learned potential, and not DFT (147 atoms): 14 s on one shared H100.", "rev-vdW-DF2 force constants of an adsorbate by finite differences in our DFT code, 8 runs (147 atoms): 1,059 to 3,647 s each on 16 vCPUs (AMD EPYC, Intel Xeon)."]}